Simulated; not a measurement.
{"formula": "Ca3Mn4Si4", "space_group": "I-43m", "property": "magnetic ordering temperature, exchange couplings and magnons", "method": {"name": "r²SCAN fit to collinear orders' energies, with a classical Monte Carlo", "program": "The DFT code and UppASD 6.0.2", "known_error": "On insulators in our tests, it came within a quarter of the measured ordering temperature for 8 of 17, and was mostly too high."}, "notes": ["These values belong to the calculated collinear order, which may well not be the real one, and another order would have others.", "The couplings are from the energies of collinear orders, with the relaxed crystal held. 12 runs were made, in cells of up to 22 atoms. The k-meshes have 48 to 125 points. The order's distortion, which is averaged out of the structure, is left out of these runs too. It lowers the calculated order, so the model can understate that order's stability and its ordering temperature.", "The Curie–Weiss temperature is much rougher than an ordering temperature, and can have the wrong sign where couplings compete.", "With the same couplings, quantum spins S would have mean-field and Curie–Weiss temperatures (S + 1)/S times as large as these classical ones.", "For Cr, Mn, Fe and Ni, r²SCAN's couplings are about 1.2 to 2.2 times too strong (judging by Alaei et al., arXiv:2504.15764). Classical spins order too low, which partly hides that in the temperature.", "The remaining notes are on the crystal's structure and ground state.", "r²SCAN can choose the wrong magnetic order, or give one to a crystal that really has none."], "caution": "Some of these results are doubtful; see the notes after them.", "structure": {"cell": {"a": 7.584}, "sites": [["Ca", "6b", 0, 0.5, 0.5], ["Mn", "8c", 0.129, 0.129, 0.129], ["Si", "8c", 0.3117, 0.3117, 0.3117]], "relaxed_in": "r²SCAN", "starting_structure": "a calculated one from the Alexandria database"}, "values": {"neel_temperature_K": null}, "ground_state": {"method": "r²SCAN", "program": "dft", "energy_above_hull_meV_per_atom": 123, "magnetic_order": "antiferromagnetic"}, "notes_on_the_results": {"notes": ["The fit is too poor for any of the figures below to be given as a value. Such a misfit comes from couplings of more than two spins, from orbitals that are filled differently in different orders, or from longer couplings than could be fitted.", "They are fitted to E = −Σ J e·e over pairs of unit vectors, so a positive J favours parallel spins. There are 6 couplings, out to 7.1 Å, which take in those of longer bonds. Of the couplings, 2 are too small to tell from none, and taken as none. The fit misses the energies by 5.1 meV per spin, where those energies span 55 meV per spin. The spins are Mn 3.3 μB, by the orders' net moments.", "The chief couplings in meV, each with the first atom's number of such neighbours and how their spins lie: Mn–Mn +7.9 (6 at 4.60 Å, 33% opposed), −5.0 (6 at 5.96 Å, 67% opposed), −25.6 (2 at 6.57 Å, opposed), +5.8 (6 at 6.57 Å, opposed).", "All of one atom's couplings add up to: Mn +42.3 meV. In such a sum each counts as positive where it favours this order. In the model, parallel spins lie 21 meV per spin above this order, with the structure held.", "Cooled in UppASD, the model ends in a spiral or canted state, 13 meV per spin below this order. That gain is 38.5% of the cooled state's energy. In that state the Mn–Mn pairs at 4.60 Å that are parallel in this order have a mean cosine of −0.02, and the Mn–Mn pairs at 6.57 Å that are opposed in this order have a mean cosine of +0.12.", "In a classical Monte Carlo (UppASD) the cooled state orders at 110 K, against 267 K in mean field. That state isn't the collinear order that was calculated. The Curie–Weiss temperature is +3.6 K for these classical spins.", "The remaining notes are on the crystal's structure and ground state.", "In its magnetic order, a distortion strains the crystal by up to 0.7% and shifts atoms by up to 0.03 Å, which is averaged out in the structure that is given.", "Calculated moments can open a gap as narrow as this crystal's in one that is really a metal, as r²SCAN's do in TaSe₂, though a real gap may also be wider."]}, "run_times": {"this_property": ["r²SCAN single point, 5 runs (spin-polarised): from 27 s to 69 s (both of those: 22 atoms, 54 k-points) on 4 vCPUs (Intel Xeon), summing to 3.9 min.", "r²SCAN single point, 7 runs (22 atoms, 48 k-points, spin-polarised): 11 to 46 s each on 16 vCPUs, summing to 3.5 min.", "UppASD, classical Heisenberg Monte Carlo temperature scan with the model's ground state (8 spins and 80 couplings per cell, supercells of some thousands of spins): 29 s on 16 vCPUs (Intel Xeon).", "Together these used 79 vCPU-minutes."]}}